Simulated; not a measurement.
{"series": "Splitting the dimer of Al(SH)Z2, in the gas", "what_changes": "the ligand Z", "about": "These values are gathered from the members' own records, and the series may have further members that aren't given here. A pair of members is compared in the methods that have both. The methods disagree on it if two put it in opposite orders, each by more than any stated margin, and it's otherwise too close to tell if one is within that margin. Signs are counted likewise. A percentage is null where the mean size is within the margin. Agreement between methods doesn't show that they're right.", "quantities": [{"quantity": "the reaction's enthalpy at 298 K, in kJ/mol", "methods_and_checks": ["Single points, in Gaussian bases, on PBE0-D3(BJ) structures, with shared vibrational and spin–orbit terms. CCSD(T) is in a triple-zeta basis, with MP2's correction to quadruple zeta. A member may never have been made. The check that follows covers only the members that are marked as within it. On 20 measured enthalpies of splitting dimers (halides of Li, Na, K, Al, Ga, In, Sn and Fe, and Al2Me6), ωB97M-V is off by a mean of 5 kJ/mol (3.1%), and passes the marks that were set beforehand."], "members": [{"member": "AlH2(SH) (Z = H)", "note": "The dimer is bridged by 2 SH.", "ωB97M-V": 154.6, "PBE0-D3(BJ)": 168.0, "r²SCAN-D4": 162.8, "ωB97M(2)": 153.0, "CCSD(T)": 153.2}, {"member": "AlMe2(SH) (Z = Me)", "note": "The dimer is bridged by 2 SH.", "ωB97M-V": 155.0, "PBE0-D3(BJ)": 166.7, "r²SCAN-D4": 159.9, "ωB97M(2)": 153.2, "CCSD(T)": 153.9}, {"member": "AlCl2(SH) (Z = Cl)", "note": "The dimer is bridged by 2 SH.", "ωB97M-V": 167.1, "PBE0-D3(BJ)": 180.8, "r²SCAN-D4": 170.9, "ωB97M(2)": 165.8, "CCSD(T)": 163.8}], "agreement": {"margin": 4.0, "all methods": {"on_each_member's_sign": {"agree": 3, "disagree": 0}, "on_each_pair's_order": {"agree": 2, "disagree": 0, "too_close_to_tell": 1}}, "PBE0-D3(BJ) against ωB97M-V": {"on_each_member's_sign": {"agree": 3, "disagree": 0}, "on_each_pair's_order": {"agree": 2, "disagree": 0, "too_close_to_tell": 1}, "mean_difference": 12.9, "mean_absolute_difference_as_percent_of_the_mean_size": 8.1, "mean_absolute_difference_in_changes_between_members_as_percent_of_their_mean_size": 16.0}, "r²SCAN-D4 against ωB97M-V": {"on_each_member's_sign": {"agree": 3, "disagree": 0}, "on_each_pair's_order": {"agree": 2, "disagree": 0, "too_close_to_tell": 1}, "mean_difference": 5.63, "mean_absolute_difference_as_percent_of_the_mean_size": 3.5, "mean_absolute_difference_in_changes_between_members_as_percent_of_their_mean_size": 35.2}, "ωB97M(2) against ωB97M-V": {"on_each_member's_sign": {"agree": 3, "disagree": 0}, "on_each_pair's_order": {"agree": 2, "disagree": 0, "too_close_to_tell": 1}, "mean_difference": -1.57, "mean_absolute_difference_as_percent_of_the_mean_size": 1.0, "mean_absolute_difference_in_changes_between_members_as_percent_of_their_mean_size": 4.0}, "CCSD(T) against ωB97M-V": {"on_each_member's_sign": {"agree": 3, "disagree": 0}, "on_each_pair's_order": {"agree": 2, "disagree": 0, "too_close_to_tell": 1}, "mean_difference": -1.93, "mean_absolute_difference_as_percent_of_the_mean_size": 1.2, "mean_absolute_difference_in_changes_between_members_as_percent_of_their_mean_size": 17.6}}}]}